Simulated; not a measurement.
{"formula": "Fe3Cr2Si3O12", "space_group": "Cc", "property": "refractive index and optical absorption", "method": {"name": "r²SCAN+U by independent particles, moved to HSE06's gap, without excitons, local fields, phonons or spin–orbit coupling", "program": "dft", "known_error": "We have no test on magnets, and in our tests on 54 other crystals with direct gaps over 1.2 eV, it missed the refractive index measured below the gap by 3% on average."}, "notes": ["In a magnet one shift for all transitions is crude, and those within an ion's own shell, which colour many such crystals, are missing.", "The onsets share the error of HSE06's gap. In our tests on 44 magnetic insulators of 3d metals, HSE06 missed the measured gap, mostly an edge of absorption, by 0.7 eV on average, and was usually too wide.", "Coordinates of k are in the reciprocal axes of the conventional cell.", "The remaining notes are on the crystal's structure and ground state.", "In our tests on oxides, the gap in r²SCAN with a U missed measured ones by 0.5 eV on average, and was about as often too wide as too narrow.", "r²SCAN+U can choose the wrong magnetic order, or give one to a crystal that really has none.", "With a U, an order of the d orbitals can distort a crystal far more than it really does."], "caution": "The crystal's structure or ground state is in some doubt; see the notes after the results.", "values": {"refractive_index_at_long_wavelengths": 1.93, "electronic_permittivity": 3.71, "refractive_index_at_589_nm": 1.96, "abbe_number": 36, "onset_of_direct_absorption_at_1_per_μm_eV": 4.21, "onset_above_band_gap_eV": 0.44, "onset_of_direct_absorption_at_10_per_μm_eV": 5.65, "direct_absorption_at_589_nm_per_μm": 0, "efficiency_of_an_ideal_solar_cell_0.5_μm_thick_by_direct_absorption_percent": 0.1}, "structure": {"cell": {"a": 11.693, "b": 16.554, "c": 10.102, "beta": 125.17}, "sites": [["Fe", "4a", 0, 0.063, 0], ["Fe", "4a", 0.1218, 0.4369, 0.248], ["Fe", "4a", 0.249, 0.1863, 0.0014], ["Fe", "4a", 0.3098, 0.1266, 0.3713], ["Fe", "4a", 0.3114, 0.3739, 0.8751], ["Fe", "4a", 0.3697, 0.1871, 0.7485], ["Cr", "4a", 0.0602, 0.2505, 0.1235], ["Cr", "4a", 0.0608, 0.25, 0.6242], ["Cr", "4a", 0.3117, 0.0005, 0.6241], ["Cr", "4a", 0.3116, 0.4997, 0.6244], ["Si", "4a", 0.0004, 0.4369, 0.4997], ["Si", "4a", 0.0611, 0.3762, 0.8747], ["Si", "4a", 0.062, 0.1242, 0.3754], ["Si", "4a", 0.1227, 0.0633, 0.7479], ["Si", "4a", 0.2504, 0.3124, 0.4995], ["Si", "4a", 0.3719, 0.3131, 0.2473], ["O", "4a", 0.015, 0.1884, 0.9319], ["O", "4a", 0.0439, 0.3545, 0.0204], ["O", "4a", 0.0807, 0.1467, 0.2309], ["O", "4a", 0.1061, 0.3116, 0.316], ["O", "4a", 0.1302, 0.3036, 0.8324], ["O", "4a", 0.166, 0.0614, 0.9335], ["O", "4a", 0.1658, 0.4531, 0.6426], ["O", "4a", 0.1691, 0.4504, 0.9139], ["O", "4a", 0.1743, 0.155, 0.7455], ["O", "4a", 0.1958, 0.0079, 0.2079], ["O", "4a", 0.2252, 0.1049, 0.5223], ["O", "4a", 0.2263, 0.2919, 0.6404], ["O", "4a", 0.2592, 0.2416, 0.2075], ["O", "4a", 0.3088, 0.4034, 0.5072], ["O", "4a", 0.3148, 0.4042, 0.2419], ["O", "4a", 0.3604, 0.2404, 0.5338], ["O", "4a", 0.3962, 0.2935, 0.1064], ["O", "4a", 0.3975, 0.1036, 0.2294], ["O", "4a", 0.4263, 0.0081, 0.5383], ["O", "4a", 0.448, 0.1546, 0.002], ["O", "4a", 0.4548, 0.4505, 0.8352], ["O", "4a", 0.4573, 0.4537, 0.1062], ["O", "4a", 0.4594, 0.0608, 0.8151], ["O", "4a", 0.491, 0.3037, 0.9163]], "relaxed_in": "r²SCAN+U (U = 2.5 eV on Fe and 1 eV on Cr)", "starting_structure": "a calculated one from the Materials Project"}, "ground_state": {"method": "r²SCAN+U", "program": "dft", "energy_above_hull_meV_per_atom": 34, "magnetic_order": "ferromagnetic", "kind_of_order_is_decided_in_this_method": false}, "notes_on_the_results": {"notes": ["Every transition is moved up by 0.66 eV, which makes the least direct gap 3.77 eV, as in HSE06. That is also its band gap.", "The transition across r²SCAN+U's least direct gap, at a point near k = (0.33, 0, −0.42), is forbidden or nearly so: its Kane energy 2|p|²/m is under 0.01 eV. The first transition at that point whose mean Kane energy is 1 eV or more lies 2.16 eV higher.", "Direct absorption that is under 1 per μm, but can still matter in a thick piece, begins at the least direct gap of 3.77 eV.", "Some polarisation reaches 1 per μm at 4.20 eV, and at 4.37 eV all of them do, a spread of 0.17 eV. The first polarisation lies at 55° from a and the last perpendicular to the bc plane, 18° apart. In between, the strongest absorption falls back to 0.86 per μm, at 4.30 eV.", "Up to 11 eV, the mean ε₂, smoothed by 0.1 eV, has peaks of 0.67 at 4.9 eV, 3.9 at 7.1 eV and 4.6 at 7.8 eV.", "The remaining notes are on the crystal's structure and ground state.", "The crystal's structure is within 0.1 Å of space group Ia-3d.", "The crystal's relaxation began in space group Ia-3d with 80 atoms in the primitive cell, and didn't keep that symmetry.", "The magnetic order is undecided, since the lowest states are too close to rank with confidence."]}, "run_times": {"this_property": ["HSE06 single point with band energies (80 atoms, 4 k-points, bands at 9 k-points, spin-polarised): 4.6 min on 32 vCPUs (AMD EPYC).", "r²SCAN+U single point with independent-particle optics (80 atoms, 60 k-points, 649 bands, k·p interpolation between the k-points, spin-polarised): 12 min on 16 vCPUs (AMD EPYC).", "r²SCAN+U single point with independent-particle optics (80 atoms, 60 k-points, 1 k-point for the optics, 212 empty bands, spin-polarised): 29 min on 16 vCPUs (AMD EPYC).", "Together these used 13 vCPU-hours."]}}